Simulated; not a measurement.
{"formula": "Y3Pd20P6", "space_group": "Fm-3m", "property": "surface energy and work function", "of": {"face": "(1 1 1)", "termination": "3 Pd, with 3 Pd at 0.27 Å and 3 P at 0.86 Å beneath it as cut"}, "method": {"name": "r²SCAN on a slab", "program": "dft", "known_error": "In our r²SCAN tests, work functions were 0.2 eV too low on average and up to 0.7 (37 faces of 16 crystals), and five elements' mean surface energies within 21% of measurement; compounds' are untested."}, "notes": ["The surface stress is rough: in our test on one face of a metal, it went from 0.8 to 1.9 N/m with the mesh and the thickness.", "The cut breaks 32.7 Pd–Pd (2.66 to 3.02 Å), 9.3 Pd–P (2.48 Å) and 9.3 Y–Pd (3.32 Å) bonds per nm², for the two new faces together.", "The slab is bare and stoichiometric. A learned potential (PET-OMat) chose its cut and starting positions, from which r²SCAN relaxed it. A reconstruction may have been missed, and no other thickness was tried."], "values": {"surface_energy_J_per_m2": 1.14, "work_function_eV": 4.72, "tensile_surface_stress_averaged_over_directions_N_per_m": 1.5, "outer_atoms_move_out_from_slab_middle_A": {"Pd": -0.22}}, "structure": {"cell": {"a": 12.187}, "sites": [["Y", "4a", 0, 0, 0], ["Y", "8c", 0.25, 0.25, 0.25], ["Pd", "32f", 0.3846, 0.3846, 0.3846], ["Pd", "48h", 0, 0.1729, 0.1729], ["P", "24e", 0.2627, 0, 0]], "relaxed_in": "r²SCAN", "starting_structure": "a calculated one from the Materials Cloud three-dimensional crystals database, as copied in the data set Massive Atomic Diversity", "slab": {"atoms": 58, "thickness_A": 14.1, "surface_cell": {"a": 8.62, "b": 8.62, "gamma": 120.0}}}, "ground_state": {"method": "r²SCAN", "program": "dft", "energy_above_hull_meV_per_atom": 0, "magnetic_order": "none"}, "run_times": {"this_property": ["The learned potential PET-OMat, first guess at the structure, which DFT may not use (29 atoms): 14 s on 4 vCPUs (Intel Xeon).", "The learned potential PET-OMat, screening and relaxations of candidate slabs, 4 runs: from 44 s (at most 112 atoms, 1 face) to 1.9 min (at most 137 atoms, 2 faces) on 16 vCPUs, summing to 5.7 min.", "r²SCAN relaxation in a fixed cell, 4 runs (cell with vacuum): from 31 s (58 atoms, 25 k-points, 5 steps) to 3.7 min (58 atoms, 25 k-points, 9 steps) on 16 vCPUs, summing to 6.4 min.", "r²SCAN single point, 7 runs: from 30 s (58 atoms, 49 k-points, cell with vacuum) to 2.0 min (29 atoms, 560 k-points) on 16 vCPUs (AMD EPYC), summing to 9.6 min.", "Together these used 5.8 vCPU-hours.", "These runs were for 4 cuts of its faces together."]}}